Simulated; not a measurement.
{"formula": "Fe3GaAl", "space_group": "R-3m", "property": "Bader charges", "method": {"name": "r²SCAN, with Bader's analysis of the density", "program": "our DFT code", "known_error": "In our tests on over 100 crystals, our DFT code's and VASP's mean charges of an element differed by 0.01 e in the median, and by about 0.3 e at most, in perchlorates, where our DFT code's match a calculation with all the electrons."}, "notes": ["A Bader charge is not an oxidation state: in a salt it's usually smaller, and in an alloy it also counts how the atoms share the space.", "Our own script averages the atoms' charges, and gives any maximum of the density on a bond between two like atoms of a non-metal or metalloid to those atoms.", "Electrons between the atoms, as in an electride, count as an atom's unless the density has a maximum there.", "The remaining notes are on the crystal's structure and ground state.", "r²SCAN puts the magnetic metals Cr, Fe and Co too low in energy beside many of their compounds, so one that has been made can seem unstable, most of all where that element is among its competing phases.", "r²SCAN can give a metal moments that are too large, or that the real one lacks, and can choose the wrong order."], "structure": {"cell": {"a": 5.008, "c": 18.861}, "sites": [["Fe", "18h", 0.1658, 0.8342, 0.4439], ["Ga", "6c", 0, 0, 0.3321], ["Al", "6c", 0, 0, 0.1031]], "relaxed_in": "r²SCAN", "starting_structure": "a calculated one from the Alexandria database"}, "values": {"mean_charges_e": {"Fe": -0.5, "Ga": 0.06, "Al": 1.45}, "mean_basin_volumes_Å3": {"Fe": 14.2, "Ga": 16.1, "Al": 9.6}}, "ground_state": {"method": "r²SCAN", "program": "our DFT code", "energy_above_hull_meV_per_atom": 110, "magnetic_order": "ferromagnetic"}, "run_times": {"this_property": ["Our DFT code, r²SCAN single point with Bader charges (10 atoms, 800 k-points, spin-polarised): 28 s on 16 vCPUs (AMD EPYC)."]}}